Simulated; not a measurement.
{"formula": "BaCu2Sb2", "space_group": "I4/mmm", "property": "relaxed structure and formation energy", "method": {"name": "r²SCAN", "program": "dft", "known_error": "On compounds other than oxides and halides in our tests, it missed measured formation enthalpies by 0.06 eV per atom and volumes by 1.6% on average. Its competing phases and elements may have used any of our builds. Put on one zero, their energies agreed within 0.13 meV per atom in nine of ten, but about one magnetic run in fifty ended in another state."}, "notes": ["A learned potential took the relaxation's first steps, and DFT finished it. No distortion of lower symmetry was looked for, except any that an order of spins or orbitals brings, so the crystal may be unstable against one.", "The values with spin–orbit coupling rest on a further run, with no atom moved. All the others leave it out.", "The hull is built from a list of measured and predicted phases of these elements, in the same method. Most of those were relaxed by a learned potential and then loosely by DFT, which in a few left the potential's cell as it was.", "In our tests the cohesive energies of 22 transition metals missed by 0.4 eV per atom on average, and a compound carries its elements' errors in proportion.", "The states at the Fermi level are averaged over about 0.1 eV.", "A crystal with this formula and space group has been made, but this one began from another, predicted structure, and needn't have the same arrangement of atoms.", "The formation energy is relative to bcc Ba, fcc Cu and rhombohedral Sb."], "caution": "Some of these results are doubtful; see the notes after them.", "values": {"formation_energy_eV_per_atom": -0.513, "energy_above_hull_meV_per_atom": 36, "cohesive_energy_eV_per_atom": 3.5, "band_gap_eV": 0.0, "states_at_fermi_level_per_eV_per_atom": 0.35, "unenhanced_sommerfeld_coefficient_mJ_per_K2_per_mol_of_atoms": 0.82, "density_g_per_cm3": 6.96, "volume_Å3_per_atom": 24.24, "magnetic_order": "none", "formation_energy_with_spin_orbit_eV_per_atom": -0.513, "band_gap_with_spin_orbit_eV": 0.0, "states_at_fermi_level_with_spin_orbit_per_eV_per_atom": 0.36, "dimensions_of_bonding": 3, "is_polar": false, "nearest_neighbours_Å": {"Cu–Sb": 2.65, "Ba–Sb": 3.62}, "neighbours": {"Ba": "8 Sb at 3.62 Å and 8 Cu at 3.66 Å [2 more Sb at 4.13 Å]", "Cu": "4 Sb at 2.65 Å, 4 Cu at 3.27 Å and 4 Ba at 3.66 Å", "Sb": "4 Cu at 2.65 Å, 1 Sb at 3.10 Å and 4 Ba at 3.62 Å [1 more Ba at 4.13 Å]"}, "lowest_mixture_of_other_formulas": [{"formula": "BaSb2", "space_group": "P2_1/m", "share_of_atoms": 0.6, "formation_energy_eV_per_atom": -0.895, "structure_is_from": "the Materials Project"}, {"formula": "Cu", "share_of_atoms": 0.4}], "energy_above_that_mixture_meV_per_atom": 24}, "structure": {"cell": {"a": 4.619, "c": 11.357}, "sites": [["Ba", "2a", 0, 0, 0], ["Cu", "4d", 0, 0.5, 0.25], ["Sb", "4e", 0, 0, 0.3636]], "relaxed_in": "r²SCAN", "before_relaxation": {"source": "a calculated one from the Open Quantum Materials Database", "space_group": "I4/mmm", "cell": {"a": 4.63, "c": 11.486}, "sites": [["Ba", "2a", 0, 0, 0], ["Cu", "4d", 0, 0.5, 0.25], ["Sb", "4e", 0, 0, 0.365]]}}, "notes_on_the_results": {"notes": ["The crystal lies 36 meV per atom above another structure of this formula, one built by analogy with a form of BaNi₂As₂, in space group C2/m. That structure has a formation energy of −0.549 eV per atom and 24.1 Å³ per atom, and is listed with 5 atoms in its primitive cell. On its own mesh of k-points, that structure's gap is zero in r²SCAN.", "Another structure of this formula, one from the Materials Project in space group P4/nmm, lies 33 meV per atom below the crystal.", "The relaxed crystal is itself among the listed phases, one built by analogy with a form of BaCu₂As₂.", "No lower state came from starting with parallel spins."]}, "run_times": {"relaxation_and_ground_state": ["The learned potential PET-MAD, first guess at the structure, which DFT may not use (5 atoms): 10 s on 4 vCPUs (AMD EPYC).", "r²SCAN single point, 5 runs (5 atoms): from 10 s (75 k-points, spin-polarised) to 19 s (864 k-points) on 4 vCPUs (Intel Xeon), summing to 64 s.", "r²SCAN relaxation (5 atoms, 400 k-points, 6 steps): 19 s on 4 vCPUs (Intel Xeon).", "r²SCAN single point with band energies (5 atoms, 400 k-points, bands at 153 k-points): 30 s on 4 vCPUs (Intel Xeon).", "r²SCAN single point with density of states (5 atoms, 147 k-points, 1,176-point k-mesh for the density of states): 18 s on 4 vCPUs (Intel Xeon).", "r²SCAN+SOC single point with density of states (5 atoms, 147 k-points, 1,176-point k-mesh for the density of states): 22 s on 16 vCPUs (Intel Xeon).", "Together these used 15 vCPU-minutes."]}}